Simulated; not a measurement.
{"formula": "Sc3CrO6", "space_group": "R-3", "property": "the electronic and static permittivities, Born charges and optical vibrations at Γ", "method": {"name": "the dielectric response, starting from the crystal as relaxed in HSE06", "program": "our DFT code", "run_in": "HSE06", "as_run": ["Our DFT code calculated the response to a field and the vibrations at Γ by perturbation theory in HSE06, for the relaxed crystal, in its magnetic order and averaged over that order's domains. The force constants come from a coarser k-mesh than usual, on which soft polar vibrations come out too soft."], "by_quantity": ["birefringence: HSE06, of the electrons alone, at long wavelengths; in size", "refractive index: HSE06, of the electrons alone, at long wavelengths"], "in_general": "Perturbation theory gives the electronic permittivity and, except in most magnets, the Born charges. Where it can't take the ground state's functional, another stands in. Harmonic vibrations give the ions' part. Against measurements, r²SCAN's electronic permittivity was typically 5% off (HSE06's 2%), at worst 31% high or 66% low, and the top frequency 3%. Across 120 crystals, r²SCAN's static permittivity was typically 4% off below 20, and 21% above. Our DFT code gives the electrons' response and force constants. A repeat uses VASP. Our own scripts take slopes where runs give only forces or Berry phases, impose symmetry and sum rules, find the modes, and apply Gonze and Lee's formulas."}, "caution": "Some of these results are doubtful; see the notes after them.", "structure": {"cell": {"a": 8.753, "c": 10.217}, "sites": [["Sc", "18f", 0.0427, 0.2673, 0.2052], ["Cr", "3a", 0, 0, 0], ["Cr", "3b", 0, 0, 0.5], ["O", "18f", 0.0253, 0.2088, 0.4011], ["O", "18f", 0.0273, 0.1865, 0.8786]], "relaxed_in": "HSE06", "starting_structure": "a calculated one from the Alexandria database"}, "values": {"electronic_permittivity": 4.12, "static_permittivity": 12.7, "refractive_index": 2.029, "birefringence": 0.017, "lowest_optical_vibration_at_Γ_in_cm⁻¹": 170, "highest_vibration_at_Γ_without_the_longitudinal_shift_in_cm⁻¹": 709, "highest_vibration_at_Γ_with_the_longitudinal_shift_in_cm⁻¹": 750}, "notes_on_the_results": {"notes": ["Our DFT code calculated the response to a field and the vibrations at Γ by perturbation theory in HSE06, for the relaxed crystal, in its magnetic order and averaged over that order's domains. The force constants come from a coarser k-mesh than usual, on which soft polar vibrations come out too soft.", "Electronic permittivity ε∞, with the ions held: 4.14 in the plane of a and b and 4.07 along c, with a mean of 4.12. Well below the gap and above the vibrations, the mean gives a refractive index of 2.029, and the birefringence is 0.017, with the lower index for a field along c.", "Born charges in e, as means over directions: Sc +3.70, Cr1 +3.05 (principal values +2.72, +2.72 and +3.72), Cr2 +3.15 (principal values +2.39, +3.53 and +3.53), O1 −2.36 (principal values −3.01, −2.08 and −1.99), O2 −2.37 (principal values −2.99, −2.45 and −1.68).", "Static permittivity, with the ions free and the cell held: 13.1 in the plane of a and b and 12.0 along c, with a mean of 12.7. Of the 8.60 that the ions add to the mean, 1.77 comes from the vibration at 319 cm⁻¹ (kinetic energy 45% O, 32% Sc and 23% Cr), 1.49 from that at 409 cm⁻¹ (65% O, 22% Cr and 13% Sc) and 1.00 from that at 410 cm⁻¹ (70% O, 19% Cr and 11% Sc). The lowest vibration that adds 0.1 or more is at 250 cm⁻¹ (66% Sc, 17% O and 17% Cr), and adds 0.11. The polar vibrations' mean frequency, weighted by what each adds and taken over inverse squares, is 384 cm⁻¹.", "Optical vibrations at Γ, without the longitudinal shift, run from 170 to 709 cm⁻¹, and number 57. The lowest one's kinetic energy is 59% Sc, 28% O and 13% Cr, and the highest one's 97% O. With the field that a long polar wave brings, the highest frequency in any direction is 750 cm⁻¹, and that vibration's kinetic energy is 72% O and 20% Sc."]}, "run_times": {"this_calculation": ["Our DFT code, HSE06 DFPT Γ-point phonons with their ground state (40 atoms, 2×2×2 k-mesh, spin-polarised): 3.0 h on 32 vCPUs (AMD EPYC).", "Our DFT code, HSE06 single point (40 atoms, 9 k-points, spin-polarised): 99 s on 16 vCPUs (Intel Xeon).", "Our DFT code, HSE06 DFPT permittivity and Born charges with their ground state (40 atoms, 9 k-points, spin-polarised): 9.9 min on 32 vCPUs (AMD EPYC).", "Together these used 102 vCPU-hours."]}}